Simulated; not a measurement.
{"formula": "CaRuIrGe2", "space_group": "I-4m2", "property": "electric field gradients and quadrupole couplings", "method": {"name": "r²SCAN", "program": "dft", "known_error": "These runs use's own PAW data, which differ from the ground state's."}, "notes": ["The gradients are for atoms at rest. Vzz is the tensor's principal value of largest size. A coupling is the size of eQVzz/h, for the isotope's tabulated quadrupole moment Q (Stone, IAEA, INDC(NDS)-0833, 2021).", "Spin–orbit coupling is left out, which can move the gradients at and beside Ir. In our tests it moved some heavy elements' by next to nothing, and Bi's in Bi₂Se₃ by over half."], "caution": "Some of these results are doubtful; see the notes after them.", "structure": {"cell": {"a": 4.218, "c": 10.112}, "sites": [["Ca", "2a", 0, 0, 0], ["Ru", "2c", 0, 0.5, 0.25], ["Ir", "2d", 0, 0.5, 0.75], ["Ge", "4e", 0, 0, 0.37]], "relaxed_in": "r²SCAN", "starting_structure": "a calculated one from the Open Quantum Materials Database"}, "values": {"sites": {"Ca": {"Vzz_1e21_V_per_m2": -3.01, "asymmetry": 0.0, "isotope": "43Ca", "quadrupole_coupling_size_MHz": 2.97, "highest_NQR_line_MHz": 0.636}, "Ru": {"Vzz_1e21_V_per_m2": 2.73, "asymmetry": 0.0, "isotope": "101Ru", "quadrupole_coupling_size_MHz": 30.4, "highest_NQR_line_MHz": 9.12}, "Ir": {"Vzz_1e21_V_per_m2": 15.6, "asymmetry": 0.0, "Vzz_axis": "along c", "isotope": "191Ir", "quadrupole_coupling_size_MHz": 307, "highest_NQR_line_MHz": 154}, "Ge": {"Vzz_1e21_V_per_m2": 6.41, "asymmetry": 0.35, "isotope": "73Ge", "quadrupole_coupling_size_MHz": 30.4, "highest_NQR_line_MHz": 5.01}}}, "ground_state": {"method": "r²SCAN", "program": "dft", "energy_above_hull_meV_per_atom": 0, "magnetic_order": "none"}, "notes_on_the_results": {"notes": ["By Löwdin's projections in the DFT code, Ir's d orbitals hold 8.14 electrons, and dxy + dx²−y² − (dxz + dyz)/2 − dz² is −0.18, with z along the axis of Vzz. These counts move charge from anions to cations, so they compare only between sites with like neighbours, and to about 0.03 electron. A positive imbalance makes Vzz more positive, but uneven p orbitals, which aren't counted, often outweigh it.", "The gradient at Ir is less sure than the known error says.", "At Ca, Ru and Ge, a coarser mesh of k-points may change the gradient by up to a quarter, or by 0.04 × 10²¹ V/m² where it is small."]}, "run_times": {"this_property": ["r²SCAN single point with electric field gradients (5 atoms, 4,608 k-points): 2.0 min on 4 vCPUs (Intel Xeon).", "r²SCAN single point with electric field gradients on a coarser k-mesh as a check (5 atoms, 2,025 k-points): 56 s on 4 vCPUs (Intel Xeon).", "r²SCAN single point (5 atoms, 972 k-points): 20 s on 4 vCPUs (AMD EPYC).", "Together these used 13 vCPU-minutes."]}}